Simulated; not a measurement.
{"formula": "Mn5Pd6Au", "space_group": "Immm", "property": "electric field gradients and quadrupole couplings", "method": {"name": "r²SCAN", "program": "our DFT code", "known_error": "These runs use our DFT code's usual PAW data, as the ground state did."}, "notes": ["The gradients are for atoms at rest. Vzz is the tensor's principal value of largest size. A coupling is the size of eQVzz/h, for the isotope's tabulated quadrupole moment Q (Stone, IAEA, INDC(NDS)-0833, 2021). A site's number counts its element's sites in the structure's order.", "Spin–orbit coupling is left out, which can move the gradients at and beside Au. In our tests it moved some heavy elements' by next to nothing, and Bi's in Bi₂Se₃ by over half.", "The gradients are those of the magnetic state, whose order, uneven filling of the orbitals or slight distortion can give a site a gradient or an asymmetry that the structure's symmetry forbids. Where it makes a site's atoms differ, the largest is given. An NQR line leaves out the hyperfine field of that order, which would split it.", "The remaining notes are on the crystal's structure and ground state.", "r²SCAN can give a metal moments that are too large, or that the real one lacks, and can choose the wrong order.", "r²SCAN's large moments on Mn made several metals' volumes over 5% too large in our tests."], "caution": "Some of these results are doubtful; see the notes after them.", "structure": {"cell": {"a": 4.036, "b": 7.369, "c": 12.102}, "sites": [["Mn", "2a", 0, 0, 0], ["Mn", "4i", 0, 0, 0.3375], ["Mn", "4j", 0.5, 0, 0.1697], ["Pd", "4h", 0, 0.2653, 0.5], ["Pd", "8l", 0, 0.2416, 0.1692], ["Au", "2d", 0.5, 0, 0.5]], "relaxed_in": "r²SCAN", "starting_structure": "a calculated one from the Alexandria database"}, "values": {"sites": {"Mn1": {"Vzz_1e21_V_per_m2": 1.9, "asymmetry": 0.06, "isotope": "55Mn", "quadrupole_coupling_size_MHz": 15.2, "highest_NQR_line_MHz": 4.56}, "Mn2": {"Vzz_1e21_V_per_m2": 1.42, "asymmetry": 0.81, "isotope": "55Mn", "quadrupole_coupling_size_MHz": 11.3, "highest_NQR_line_MHz": 3.09}, "Mn3": {"Vzz_1e21_V_per_m2": -1.87, "asymmetry": 0.23, "isotope": "55Mn", "quadrupole_coupling_size_MHz": 14.9, "highest_NQR_line_MHz": 4.44}, "Pd1": {"Vzz_1e21_V_per_m2": 3.02, "asymmetry": 0.96, "isotope": "105Pd", "quadrupole_coupling_size_MHz": 48.1, "highest_NQR_line_MHz": 12.8}, "Pd2": {"Vzz_1e21_V_per_m2": 5.33, "asymmetry": 0.35, "isotope": "105Pd", "quadrupole_coupling_size_MHz": 85.1, "highest_NQR_line_MHz": 24.9}, "Au": {"Vzz_1e21_V_per_m2": -8.28, "asymmetry": 0.16, "Vzz_axis": "along b", "isotope": "197Au", "quadrupole_coupling_size_MHz": 110, "highest_NQR_line_MHz": 55.0}}}, "ground_state": {"method": "r²SCAN", "program": "our DFT code", "energy_above_hull_meV_per_atom": 0, "magnetic_order": "antiferromagnetic"}, "notes_on_the_results": {"notes": ["By Löwdin's projections in our DFT code, Au's d orbitals hold 9.73 electrons, and dxy + dx²−y² − (dxz + dyz)/2 − dz² is −0.01, with z along the axis of Vzz. These counts move charge from anions to cations, so they compare only between sites with like neighbours, and to about 0.03 electron. A positive imbalance makes Vzz more positive, but uneven p orbitals, which aren't counted, often outweigh it.", "The gradient at Pd1 and Pd2 is what is left of large parts that cancel. In our repeats of gradients over 0.3 × 10²¹ V/m² that passed our other checks, our DFT code's and VASP's sizes differed by over a quarter at 3 of 36 sites of Pd.", "The gradient at Au is less sure than the known error says. Those of linear gold(I) were 11 to 38% too small, and those of square-planar gold(III) up to 1.9 mm/s off, most of all where the measured one is near zero.", "At Mn1, Mn2, Mn3, Pd1 and Pd2, a coarser mesh of k-points may change the gradient by up to a quarter, or by 0.04 × 10²¹ V/m² where it is small.", "Where the asymmetry is near 1, Vzz's sign and axis say little."]}, "run_times": {"this_property": ["Our DFT code, r²SCAN single point with electric field gradients (24 atoms, 528 k-points, spin-polarised): 5.0 min on 16 vCPUs (Intel Xeon).", "Our DFT code, r²SCAN single point with electric field gradients on a coarser k-mesh as a check (24 atoms, 240 k-points, spin-polarised): 81 s on 16 vCPUs (Intel Xeon).", "Our DFT code, r²SCAN single point (24 atoms, 240 k-points, spin-polarised): 2.6 min on 16 vCPUs (Intel Xeon).", "Together these used 2.4 vCPU-hours."]}}